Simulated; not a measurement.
{"formula": "Nb2Fe5GeB2", "space_group": "P4/mbm", "property": "electric field gradients and quadrupole couplings", "method": {"name": "r²SCAN", "program": "dft", "known_error": "In our tests on 74 crystals, none a known magnet or with a U, 83 quadrupole couplings lay typically 10% from the measured ones, but small ones can be far off, and in four salts with nearly degenerate d orbitals Fe's Mössbauer splittings were mostly 1.6 to 3 times too large."}, "notes": ["The gradients are for atoms at rest. Vzz is the tensor's principal value of largest size. A coupling is the size of eQVzz/h, for the isotope's tabulated quadrupole moment Q (Stone, IAEA, INDC(NDS)-0833, 2021). A site's number counts its element's sites in the structure's order.", "The remaining notes are on the crystal's structure and ground state.", "r²SCAN puts the magnetic metals Cr, Fe and Co too low in energy beside many of their compounds, so one that has been made can seem unstable, most of all where that element is among its competing phases.", "r²SCAN can give a metal moments that are too large, or that the real one lacks, and can choose the wrong order."], "caution": "Some of these results are doubtful; see the notes after them.", "structure": {"cell": {"a": 8.597, "c": 2.991}, "sites": [["Nb", "4g", 0.1762, 0.6762, 0], ["Fe", "2c", 0, 0.5, 0.5], ["Fe", "8j", 0.0666, 0.2181, 0.5], ["Ge", "2a", 0, 0, 0], ["B", "4g", 0.38, 0.88, 0]], "relaxed_in": "r²SCAN", "starting_structure": "a calculated one from the Alexandria database"}, "values": {"sites": {"Nb": {"Vzz_1e21_V_per_m2": 6.75, "asymmetry": 0.27, "isotope": "93Nb", "quadrupole_coupling_size_MHz": 52.2, "highest_NQR_line_MHz": 8.65}, "Fe1": {"Vzz_1e21_V_per_m2": 2.13, "asymmetry": 0.84}, "Fe2": {"Vzz_1e21_V_per_m2": -2.28, "asymmetry": 0.04}, "Ge": {"Vzz_1e21_V_per_m2": 3.27, "asymmetry": 0.15, "isotope": "73Ge", "quadrupole_coupling_size_MHz": 15.5, "highest_NQR_line_MHz": 2.58}, "B": {"Vzz_1e21_V_per_m2": -0.19, "asymmetry": 0.35, "Vzz_axis": "along c", "isotope": "11B", "quadrupole_coupling_size_MHz": 0.182, "highest_NQR_line_MHz": 0.093}}}, "ground_state": {"method": "r²SCAN", "program": "dft", "energy_above_hull_meV_per_atom": 155, "magnetic_order": "ferrimagnetic", "kind_of_order_is_decided_in_this_method": false}, "notes_on_the_results": {"notes": ["By Löwdin's projections, B's p orbital along the axis of Vzz holds 0.93 electrons, and the two across it 0.96 each on average. These counts move charge from anions to cations, so they compare only between sites with like neighbours, and to about 0.03 electron. In our tests an imbalance of under 0.2 electron followed the gradient poorly.", "At Nb, Fe1, Fe2 and Ge, a coarser mesh of k-points may change the gradient by up to a quarter, or by 0.04 × 10²¹ V/m² where it is small.", "The gradients are those of the magnetic state, whose order, uneven filling of the orbitals or slight distortion can give a site a gradient or an asymmetry that the structure's symmetry forbids. Where it makes a site's atoms differ, the largest is given. Vzz runs from −2.28 to −1.94 at Fe2. An NQR line leaves out the hyperfine field of that order, which would split it.", "Where the asymmetry is near 1, Vzz's sign and axis say little.", "The remaining notes are on the crystal's structure and ground state.", "The magnetic order is undecided, since the lowest states are too close to rank with confidence.", "In its magnetic order, a distortion strains the crystal by up to 0.3%, which is averaged out in the structure that is given."]}, "run_times": {"this_property": ["r²SCAN single point with electric field gradients, 2 runs (20 atoms, spin-polarised): 61 s (384 k-points) and 5.5 min (864 k-points) on 16 vCPUs.", "r²SCAN single point (20 atoms, 384 k-points, spin-polarised): 89 s on 16 vCPUs (AMD EPYC).", "Together these used 2.1 vCPU-hours."]}}